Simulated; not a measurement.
{"formula": "Y(CN2)F", "space_group": "P2_1/m", "property": "point defect", "of": {"defect": "Cr on Y's site"}, "method": {"name": "r²SCAN supercell at one k-point, searched from several starting structures in PBEsol, corrected for its size, and set against HSE06's band edges", "program": "VASP 6.6.1, with our DFT code for the band edges and the permittivity, and pydefect 0.10.1 for the correction", "known_error": "Twenty-nine levels of Ti to Cu, nearly all in tetrahedral semiconductors, were 0.2 eV from measured ones on average, but both in gaps of over 3.5 eV were 0.8 too high; formation energies were 0.5 eV off for Schottky and Frenkel pairs, nearly all in halides, and a like calculation of neutral oxygen vacancies was 0.8 eV off."}, "notes": ["Charges from +3 to −3 were calculated, in a supercell of 80 atoms whose images lie 10.5 Å apart. There, at one mean-value k-point, away from Γ, VASP relaxed 41 defect structures with PBEsol, and then, with r²SCAN, the best at each charge that the defect held. A relaxation stops, often at its first step in the second functional, once it is predicted to gain under 4 meV more in the first or 8 meV in the second, and that gain is counted. One that runs out of steps may have up to 50 meV left. The size correction (after Kumagai and Oba) uses a static permittivity of 8.2 to 13.9 by axis.", "Only the nearest neighbours are listed, so longer bonds may be left out.", "The remaining notes are on the crystal's structure and ground state.", "The gap in r²SCAN is typically 20 to 30% too narrow, by our tests."], "caution": "Some of these results are doubtful; see the notes after them.", "values": {"stable_charges": null, "transition_levels": null, "formation_energy_with_fermi_level_at_valence_band_top_eV": null, "formation_energy_with_fermi_level_in_mid_gap_eV": null}, "structure": {"cell": {"a": 5.421, "b": 3.504, "c": 6.452, "beta": 97.38}, "sites": [["Y", "2e", 0.1443, 0.25, 0.2687], ["C", "2e", 0.3517, 0.25, 0.8318], ["N", "2e", 0.1381, 0.25, 0.8803], ["N", "2e", 0.5595, 0.25, 0.7831], ["F", "2e", 0.8346, 0.25, 0.4867]], "relaxed_in": "r²SCAN", "starting_structure": "a calculated one from the Alexandria database"}, "ground_state": {"method": "r²SCAN", "program": "our DFT code", "energy_above_hull_meV_per_atom": 12, "magnetic_order": "none"}, "notes_on_the_results": {"notes": ["The band edges are HSE06's, by our DFT code, 4.6 eV apart. Aligned by the mean electrostatic potential, HSE06's valence-band top lies 0.49 eV below r²SCAN's, and its conduction-band bottom 0.32 eV above r²SCAN's, whose gap is 3.75 eV with the supercell's settings. Unless it is said below, a deep level stays put while those edges move, so its depth changes by that edge's shift.", "The defect's levels aren't settled, since at a charge of +1 a run didn't finish or didn't settle.", "The study goes on without counting those runs of the defect, so none of the numbers below is settled. As the Fermi level rises through the gap, the defect's charge goes from 0 to −1, then −2. (0/−1) lies 2.75 eV above the valence-band top and 1.80 eV below the conduction-band bottom. (−1/−2) lies 4.36 eV above the valence-band top and 0.20 eV below the conduction-band bottom.", "At a charge of 0, with three unpaired electrons and 94% of the atoms' spin on one Cr, it has 5 N at 1.98 to 2.10 Å, where Y had 3 F at 2.32 to 2.35 Å and 5 N at 2.43 to 2.50 Å (of which 3 F are now 2.67 to 3.06 Å away), and lies 0.6 Å off the site. At a charge of −1, with four unpaired electrons and 94% of the atoms' spin on one Cr, it has 5 N at 2.17 to 2.27 Å, where Y had 3 F at 2.32 to 2.35 Å and 5 N at 2.43 to 2.50 Å (of which 3 F are now 2.75 to 2.95 Å away), and lies 0.5 Å off the site. At a charge of −2, with five unpaired electrons and 89% of the atoms' spin on one Cr, it has 5 N at 2.29 to 2.44 Å and 1 F at 2.72 Å, where Y had 3 F at 2.32 to 2.35 Å and 5 N at 2.43 to 2.50 Å (of which 2 F are now 2.81 Å away), and lies 0.4 Å off the site.", "Formation energy, not settled: 3.26 eV with the Fermi level in mid-gap (3.26 eV at the valence-band top and 1.26 eV at the conduction-band bottom), with chemical potentials, counted from the elements at 0 K, of −1.11 eV for Cr and −3.31 eV for Y, in equilibrium with elemental C, solid Y₂(CN₂)₃ (structure by analogy), solid CrN from the Materials Project and solid YN from the Materials Project. By these energies the crystal can't form from F₂ and N₂ at 1000 K and 1 bar (−1.09 eV for F and −1.03 eV for N), so, of the growths that its competing phases allow, the one that needs the least of those gases is taken, whether or not it is the best. These energies put the crystal 12 meV per atom above its competing phases of other formulas, which is within the functional's error, so it is taken as level with them, which narrows the chemical potentials' range or fixes them.", "At a charge of −1 the defect can capture a hole from the valence-band top, which frees 2.75 eV. Its luminescence isn't settled, since its levels aren't, so these numbers are only for information. The atoms then move, by 2.0 amu^½ Å in mass-weighted distance, and give 0.99 eV to phonons, so the emission peaks at 1.76 eV. Of that relaxation, 0.32 eV is the correction for the cell's size, mostly for the ions' polarisation beyond it. The motion and its forces are only those within the cell. By the forces that set off that motion, the phonons' mean energy is 80 meV, and so the Huang–Rhys factor is 12. That makes the band 0.66 eV wide at half its height in the cold, and 0.69 eV at 300 K. The two states' parabolas cross 0.78 eV up, which is the classical barrier to capture without light. Any error in HSE06's gap passes into these energies.", "At a charge of +3, +1 and −3 at least one starting structure didn't settle, or rearranged the whole cell, and is left out. Where Cr has a partly filled d or f shell, its levels are less sure, since r²SCAN misplaces such a shell. At a charge of +3 a state with two unpaired electrons lay lowest in PBEsol, but had some of its charge in a band. So the one that was kept, with no unpaired electrons, may be an excited state, and that charge more stable than it seems. At a charge of +1 the defect misses being stable only because an empty level with a wide orbital is taken to move with the valence-band top. If that level is really the defect's own, the defect may turn positive in the gap after all. That near the conduction-band bottom, and at so high a charge, (−1/−2) may not lie in the gap at all, given the error of the correction for the cell's size."]}, "run_times": {"this_property": ["Our DFT code, r²SCAN single point (10 atoms, 80 k-points): 6 s on 4 vCPUs (Intel Xeon).", "Our DFT code, HSE06 single point with band energies (10 atoms, 48 k-points, bands at 1 k-point): 19 s on 16 vCPUs (AMD EPYC).", "Our DFT code, r²SCAN single point with band energies (10 atoms, 160 k-points, bands at 4 k-points): 9 s on 4 vCPUs (Intel Xeon).", "Our DFT code, r²SCAN DFPT Γ-point phonons, permittivity and Born charges with their ground state (10 atoms, 80 k-points, further k-points of its own for the field's response): 14 s on 16 vCPUs (AMD EPYC).", "pydefect, finite-size charge corrections, 40 runs: 1 to 3 s each on 4 vCPUs, summing to 93 s.", "Its runs, timed or not, include those on the perfect crystal, and any on an element, but not those behind its hull of competing phases."]}}